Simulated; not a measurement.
{"formula": "Sr2CaSnO", "space_group": "P4/mmm", "property": "band gap", "method": {"name": "HSE06, without phonons or spin–orbit coupling, but for the values that name the coupling", "program": "dft", "known_error": "In our tests HSE06 closed several narrow gaps, of up to 0.3 eV, and an optical one of 0.75 eV. A zero can also be false where the real crystal has a lower symmetry."}, "notes": ["The calculation keeps the crystal's symmetry, so it could miss a gap that needs orbitals or charges to order, or atoms to pair."], "caution": "The crystal's structure or ground state is in some doubt; see the notes after the results.", "values": {"band_gap_eV": 0.0, "band_gap_with_spin_orbit_eV": 0.0}, "structure": {"cell": {"a": 5.086, "c": 4.895}, "sites": [["Sr", "2e", 0, 0.5, 0.5], ["Ca", "1a", 0, 0, 0], ["Sn", "1c", 0.5, 0.5, 0], ["O", "1b", 0, 0, 0.5]], "relaxed_in": "r²SCAN+rVV10", "starting_structure": "a calculated one from the Alexandria database"}, "ground_state": {"method": "r²SCAN+rVV10", "program": "dft", "energy_above_hull_meV_per_atom": 23, "band_gap_eV": 0.0, "band_gap_with_spin_orbit_eV": 0.0, "magnetic_order": "none"}, "notes_on_the_results": {"notes": ["The bands touch, cross or nearly do, so any gap is under 0.05 eV.", "The band edges aren't followed once the gap has closed, so how far the bands overlap or have crossed is unknown.", "When HSE06 is made self-consistent with spin–orbit coupling, any gap is still under 0.05 eV.", "The remaining notes are on the crystal's structure and ground state.", "The ground state's bands, in r²SCAN+rVV10, touch or overlap only slightly, and that functional can close a real gap."]}, "run_times": {"this_property": ["HSE06 single point with band energies (5 atoms, 108 k-points, bands at 3 k-points): 11 s on 16 vCPUs (AMD EPYC).", "HSE06+SOC single point with band energies (5 atoms, 108 k-points, bands at 2 k-points): 68 s on 16 vCPUs (AMD EPYC).", "Together these used 21 vCPU-minutes."]}}